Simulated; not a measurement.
{"film": "amorphous In–Ga oxide (In:Ga = 1:1)", "defect": "an oxygen vacancy", "method": "Plane-wave PAW DFT in VASP 6.6.1, with the potentials In_d, Ga_d_GW, Zn, O and H, at 450 eV, in a periodic amorphous cell of about 72 metal atoms, made self-consistent at the one k-point (¼, ¼, ¼). Each run begins with a rough one in PBEsol, which in a charged cell gives a BRMIX warning, as it starts from neutral atoms. Every run is a single point at a structure that r²SCAN relaxed in our DFT code, in a cell that a learned potential had quenched. A defect's structure is a minimum from a search about one site. It needn't be the lowest there, nor its charge the stable one. The cell has one defect for about 100 O, and a uniform background cancels any charge. Its O are matched to the perfect film's by the least movement, which also names any vacant site, and a distance from the defect is from the nearest of that site and its H. r²SCAN and LAK are meta-GGAs, and HSE06 is a screened hybrid. A shift is a core electron's binding energy, as XPS sees it, less its element's mean in the perfect cell. An initial-state shift has no hole, and is that of the depth of r²SCAN's 1s level, for the metals too. A shift with the hole comes from the cost in total energy of taking an electron from one atom's O 1s, In 3d, Ga 2p or Zn 2p shell and out of the cell, while the valence electrons relax, without spin, and the atoms and the other core electrons are held. That cost less the 1s level's depth is set against its mean over eight O, or two atoms of that metal, drawn at random from the perfect cell, and the difference is added to the initial-state shift. A defect's cell is aligned with the perfect one on the levels of the half of the atoms that lie furthest from the defect. The atoms described are any hydroxyl's O, the nearest metal to any H on metal and, where electrons are trapped, the nearby metal or pair of metals whose spheres gain most s electrons in r²SCAN. Beside an H, those must also match the metals that hold the electrons in our DFT code. If that leaves no O or no metal, the most changed one is added, which is that within 4 Å whose 1s level the defect moves most, up or down. In, Ga and Zn count as bonded to O within 2.65, 2.35 and 2.5 Å, and to H within 2.45, 2.2 and 2.25, and H to O within 1.3.", "film's_making": "The film is modelled by 8 cubic, periodic and stoichiometric cells of 180 atoms, with no surface and no hydrogen of their own. A learned potential cooled each from a melt, at 10 K/ps from 1,900 to 700 K, at no pressure. r²SCAN relaxed the cells to zero pressure, though a cube keeps a shear stress of about 1 GPa, and aged them: it put a vacancy (neutral, and +2) or a proton at each O, or a hydride beside each metal atom, relaxed, undid that and relaxed again, and kept any form that was over 0.04 eV lower with no O–O or metal–metal bond. A wider search can still find lower ones. A sputtered or ALD film isn't made so, and its structure may differ.", "known_errors": "An initial-state shift can have the wrong sign beside a defect: in our first 450 or so defects, r²SCAN's hole added 0.4 to 1.0 eV at a hydroxyl, and took 0.3 to 1.0 eV from a metal with trapped electrons, 0.2 ± 0.1 from a hydride's metal and 0.1 ± 0.2 from an O beside a vacancy. Beside a charged defect that was alone, with no free carriers, the shifts would be roughly 0.2 eV higher for each positive charge and lower for each negative one, which can be 100% of them, and that isn't added. The few drawn atoms leave the zero of the shifts with a hole unsure by about 0.04 eV, or 8% of a shift of 0.5 eV. In five defects' cells, a cutoff of 600 eV or four k-points moved r²SCAN's shifts by at most 0.01 eV, or 2% of their mean size. Between gases, such shifts were within about 5% of those of PySCF with all electrons, though each metal had only two or three gases. No larger cell was tried, and no second code has repeated a film.", "lab_check": "Against hydroxyls' measured O 1s shifts in eight crystalline hydroxides and oxyhydroxides, r²SCAN's were 14% (0.16 eV) off on average, mostly too small, which passes our bar of 25%. LAK's and HSE06's were 12% off. In amorphous InGaZnO₄, ZnGa₂O₄ and ZnAl₂O₄, seven separations of O 1s from a metal's line, less the same in that metal's own oxide, were 92% (0.23 eV) off in r²SCAN, which misses that bar, though the sources themselves scatter by 0.1 to 0.3 eV. The shifts of metal–metal bonds in GaSe and InSe had the right sign and were 33% too small, but are too few for a test. No shift at a vacancy or a hydride was checked.", "series": "XPS shifts: oxygen vacancies in amorphous In–Ga oxide (In:Ga = 1:1)", "cell": {"name": "cell 2, site 102", "atoms_with_no_defect": "In36 Ga36 O108", "side_Å": 13.21, "film's_density_g/cm³": 6.02}, "charge": "+2", "metals_about_the_vacant_site_in_the_perfect_film": "In3Ga", "atoms_within_4_Å_of_the_defect_or_described_below,_by_their_numbers_in_this_cell,_xyz_in_Å": "the vacant site: 0.00 0.00 0.00; Ga 38: -1.51 0.38 -1.32; In 25: 0.83 2.14 0.36; O 110: -1.17 -1.40 -1.44; O 127: -1.04 2.03 -0.57; O 121: -0.10 1.31 2.03; In 28: 0.26 -2.49 -0.33; O 82: -2.69 0.15 0.37; O 171: 1.59 -0.43 -2.17; O 157: -0.75 -2.09 1.59; In 33: -1.66 -0.17 2.17; O 122: 2.14 -1.94 0.32; O 151: 2.77 1.34 0.81; O 97: -0.73 1.12 -2.99; In 22: 2.75 -0.47 1.79; O 92: 1.54 2.62 -1.57; Ga 53: 1.22 1.36 -2.95; O 167: -3.04 1.20 -1.98; In 15: -3.13 2.34 -0.10", "about_this_form": ["The perfect film here is a lower form of the cell, to which the search for this defect led, though the drawn atoms are the first form's."], "atoms": [{"line": "O 1s of atom 121", "is": "the most changed O within 4 Å", "neighbours_(and_how_many_O_each_metal_has)": "In at 2.09 Å (5 O), In at 2.09 Å (5 O), In at 2.15 Å (6 O)", "from_the_defect_Å": 2.42, "in_the_perfect_film": "In at 2.05 Å (5 O), In at 2.09 Å (6 O), In at 2.09 Å (6 O)", "moved_from_there_Å": 0.33, "initial-state_shift_in_r²SCAN_eV": 0.08, "of_which_the_change_from_the_perfect_film_eV": 0.58, "shift_with_the_hole_eV": {"r²SCAN": -0.17, "LAK": -0.16, "HSE06": -0.16}}, {"line": "In 3d of atom 25", "is": "the most changed metal within 4 Å", "neighbours": "O at 2.09, 2.09, 2.10, 2.13 and 2.15 Å; nearest metal Ga at 3.20 Å", "from_the_defect_Å": 2.33, "in_the_perfect_film": "O at 2.09, 2.09, 2.14, 2.21, 2.23 and 2.36 Å; nearest metal Ga at 3.18 Å", "moved_from_there_Å": 0.21, "initial-state_shift_in_r²SCAN_eV": -0.01, "of_which_the_change_from_the_perfect_film_eV": 0.43, "shift_with_the_hole_eV": {"r²SCAN": -0.03, "LAK": -0.04, "HSE06": -0.01}}], "other_atoms_within_4_Å": {"columns": "the atom (and its neighbours), its distance from the defect in Å, its initial-state shift in r²SCAN, and the change in that from the perfect film, in eV", "rows": ["Ga 38 (5 O) 2.04 -0.07 0.13", "O 110 (In2Ga) 2.33 0.29 0.51", "O 127 (In2Ga, was In3Ga) 2.35 -0.38 -0.19", "In 28 (5 O, was 6 O) 2.52 -0.04 0.24", "O 82 (In3Ga) 2.72 0.15 0.11", "O 171 (InGa2) 2.73 0.25 0.26", "O 157 (In3Ga) 2.73 0.80 0.31", "In 33 (6 O) 2.74 -0.07 0.14", "O 122 (In2Ga) 2.91 -0.03 0.13", "O 151 (In2Ga) 3.18 0.89 0.34", "O 97 (InGa3) 3.28 0.29 0.08", "In 22 (5 O, was 4 O) 3.31 0.29 0.07", "O 92 (InGa2) 3.42 -0.22 0.20", "Ga 53 (5 O) 3.47 0.19 0.23", "O 167 (In2Ga2) 3.82 -0.18 -0.01", "In 15 (7 O, was 6 O) 3.91 0.52 0.07"]}, "initial-state_shifts_in_r²SCAN_of_the_cell's_107_O": {"mean_change_from_the_perfect_film_of_the_11_within_4_Å_eV": 0.21, "greatest_eV": {"here": 0.92, "at_the_same_sites_in_the_perfect_film": 0.88}, "number_over_+0.8_eV": {"here": 4, "at_the_same_sites_in_the_perfect_film": 3}}, "rough_addition_to_the_shifts_beside_the_defect_if_it_were_alone,_with_no_background_or_free_carriers,_as_a_point_charge_in_the_film's_calculated_static_permittivity_eV": 0.39, "mean_seconds_for_one_hole_on_16_vCPUs,_with_the_last_two_starting_from_r²SCAN's_orbitals": {"the start in PBEsol": 450, "r²SCAN": 570, "LAK": 722, "HSE06": 3218}, "run_times": ["r²SCAN ground state, with core levels and field gradients, in VASP, 2 runs (179 to 180 atoms): 602 to 671 s each on 16 vCPUs (Intel Xeon).", "single points with a core hole in r²SCAN, then LAK, then HSE06, in VASP, 2 runs (179 atoms): 4,946 to 4,981 s each on 16 vCPUs (AMD EPYC).", "LAK ground state, with core levels and field gradients, in VASP (179 atoms): 1,545 s on 16 vCPUs (Intel Xeon).", "HSE06 ground state, with core levels and field gradients, in VASP (179 atoms): 3,090 s on 16 vCPUs (Intel Xeon)."]}